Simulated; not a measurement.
{"formula": "YPtCuSi2", "space_group": "I-4m2", "property": "plasma frequency and Fermi velocity", "method": {"name": "r²SCAN", "program": "The DFT code and BoltzTraP2 26.3.1", "known_error": "In our tests on 28 metals, its plasma frequencies missed the measured ones by 13% in the median and were mostly too high, most of all in the magnets Fe and FeSn, at 1.7 and 2.6 times the measured."}, "notes": ["BoltzTraP2 interpolated the bands from 264 irreducible k-points. The sums over the Fermi surface are at 300 K, without spin–orbit coupling. The plasma frequency is Drude's, unscreened. All electrons are taken to have one mean free path λ, which isn't calculated. Correlations that make electrons heavier are left out."], "structure": {"cell": {"a": 4.043, "c": 9.998}, "sites": [["Y", "2a", 0, 0, 0], ["Pt", "2c", 0, 0.5, 0.25], ["Cu", "2d", 0, 0.5, 0.75], ["Si", "4e", 0, 0, 0.3829]], "relaxed_in": "r²SCAN", "starting_structure": "a calculated one from the Alexandria database"}, "values": {"plasma_frequency_eV": 5.29, "rms_fermi_velocity_1e5_m_per_s": 7.45, "resistivity_times_mean_free_path_1e-16_ohm_m2": 13.4, "lowest_plasma_frequency_eV": 4.81, "highest_plasma_frequency_eV": 6.13, "resistivity_times_mean_free_path_along_best_axis_1e-16_ohm_m2": 10.0, "resistivity_times_mean_free_path_along_worst_axis_1e-16_ohm_m2": 16.2}, "ground_state": {"method": "r²SCAN", "program": "dft", "energy_above_hull_meV_per_atom": 8, "magnetic_order": "none"}, "notes_on_the_results": {"notes": ["The plasma frequency is 4.81 eV in the ab plane and 6.13 along c, with a root mean square of 5.29. On their own k-mesh, these sums have 0.32 states per eV and atom at the Fermi level.", "The resistivity times λ is 16.2 × 10⁻¹⁶ Ω m² in the ab plane and 10.0 along c, with a harmonic mean of 13.4."]}, "run_times": {"this_property": ["r²SCAN single point with band energies, 3 runs (5 atoms, 512 k-points): from 13 s (bands at 89 k-points) to 21 s (bands at 264 k-points) on 4 vCPUs (AMD EPYC), summing to 52 s.", "BoltzTraP2, band interpolation and Boltzmann transport, 2 runs (5 atoms, 3 bands): 6 s (89 irreducible k-points) and 7 s (264 irreducible k-points) on 4 vCPUs (AMD EPYC).", "Together these used 4.3 vCPU-minutes."]}}